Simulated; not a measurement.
{"formula": "CsMgCrF6", "space_group": "P312", "property": "refractive index and optical absorption", "method": {"name": "r²SCAN+U by independent particles, moved to HSE06's gap, without excitons, local fields, phonons or spin–orbit coupling", "program": "dft", "known_error": "We have no test on magnets, and in our tests on 54 other crystals with direct gaps over 1.2 eV, it missed the refractive index measured below the gap by 3% on average."}, "notes": ["In a magnet one shift for all transitions is crude, and those within an ion's own shell, which colour many such crystals, are missing.", "The onsets share the error of HSE06's gap. In our tests on 44 magnetic insulators of 3d metals, HSE06 missed the measured gap, mostly an edge of absorption, by 0.7 eV on average, and was usually too wide.", "Coordinates of k are in the reciprocal axes of the conventional cell.", "The remaining notes are on the crystal's structure and ground state.", "In our tests on five chlorides and bromides, the gap in r²SCAN with a U was up to 1.5 eV too narrow. We have tested no fluoride, whose gap may be several eV too narrow.", "r²SCAN+U can choose the wrong magnetic order, or give one to a crystal that really has none."], "caution": "The crystal's structure or ground state is in some doubt; see the notes after the results.", "values": {"refractive_index_at_long_wavelengths": 1.43, "electronic_permittivity": 2.03, "refractive_index_at_589_nm": 1.43, "refractive_index_at_589_nm_by_polarisation": {"across c": 1.44, "along c": 1.43}, "birefringence_at_long_wavelengths": 0.008, "birefringence_at_589_nm": 0.008, "abbe_number": 79, "onset_of_direct_absorption_at_1_per_μm_eV": 5.97, "onset_above_band_gap_eV": 0.05, "onset_of_direct_absorption_at_10_per_μm_eV": 8.42, "direct_absorption_at_589_nm_per_μm": 0, "efficiency_of_an_ideal_solar_cell_0.5_μm_thick_by_direct_absorption_percent": 0.0}, "structure": {"cell": {"a": 5.239, "c": 6.565}, "sites": [["Cs", "1a", 0, 0, 0], ["Mg", "1d", "1/3", "2/3", 0.5], ["Cr", "1f", "2/3", "1/3", 0.5], ["F", "6l", 0.3834, 0.0108, 0.3374]], "relaxed_in": "r²SCAN+U (U = 1 eV on Cr)", "starting_structure": "a calculated one from the Alexandria database"}, "ground_state": {"method": "r²SCAN+U", "program": "dft", "energy_above_hull_meV_per_atom": 17, "magnetic_order": "ferromagnetic", "kind_of_order_is_decided_in_this_method": false}, "notes_on_the_results": {"notes": ["Every transition is moved up by 1.76 eV, which makes the least direct gap 5.95 eV, as in HSE06. The band gap in HSE06 is 5.92 eV, and without phonons nothing is absorbed between the two.", "The transition across r²SCAN+U's least direct gap, at a point near k = (0.38, 0.25, 0.14), is forbidden or nearly so: its Kane energy 2|p|²/m is under 0.01 eV. No transition at that point up to 3.0 eV higher has a mean Kane energy of 1 eV.", "The polarisations' onsets lie close together: their spread, from where one reaches 1 per μm to where all do, is 0.04 eV.", "Up to 13 eV, the mean ε₂, smoothed by 0.1 eV, has peaks of 1.2 at 8.8 eV, 2.6 at 9.9 eV, 1.4 at 11.2 eV and 0.92 at 12.5 eV.", "The remaining notes are on the crystal's structure and ground state.", "The magnetic order is undecided, since the lowest states are too close to rank with confidence."]}, "run_times": {"this_property": ["HSE06 single point with band energies (9 atoms, 48 k-points, bands at 4 k-points, spin-polarised): 29 s on 16 vCPUs (AMD EPYC).", "r²SCAN+U single point with independent-particle optics (9 atoms, 294 k-points, 76 bands, k·p interpolation between the k-points, spin-polarised): 78 s on 4 vCPUs (AMD EPYC).", "r²SCAN+U single point with independent-particle optics (9 atoms, 294 k-points, 1 k-point for the optics, 23 empty bands, spin-polarised): 48 s on 4 vCPUs (AMD EPYC).", "Together these used 16 vCPU-minutes."]}}